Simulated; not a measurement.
{"formula": "La2WO6", "space_group": "P2_12_12_1", "property": "point defect", "of": {"defect": "Nb on W's site", "site": ["W", "4a", 0.051, 0.7287, 0.819]}, "method": {"name": "DD-RSH-CAM supercell at one k-point, with the atoms held where r²SCAN left them after a search in PBEsol, and corrected for its size", "program": "VASP 6.6.1, with our DFT code for the band gap and the permittivities, and pydefect 0.10.1 for the correction", "known_error": "Four deep acceptors' levels were 0.4 to 1.2 eV deeper than measured."}, "notes": ["VASP then ran DD-RSH-CAM on five of the defect's structures and on the perfect cell, with the atoms held. Those are the states that were stable in r²SCAN or might become so, with any other spin that lay lowest in PBEsol but that neither of the two could hold, and the hybrid hasn't tested any other charge. The valence-band top is the perfect cell's highest level, moved by r²SCAN's step from its k-point to the true top, and the gap of 5.8 eV is DD-RSH-CAM's by our DFT code. These values leave out spin–orbit coupling, which narrows the ground state's gap by 0.09 eV. DD-RSH-CAM's share of exact exchange falls from 100% at short range to 21% at long range, which is the inverse of the crystal's electronic permittivity, and is half way between at 0.3 Å. Where a band edge is made of d levels whose shell isn't full, DD-RSH-CAM's gap can be far too wide: by 1 to 3 eV in the monoxides from MnO to NiO (Liu et al., 2020, J. Phys.: Condens. Matter 32, 015502). In our tests it is 0.7 eV too wide in TiO₂, whose shell is empty, and in LiCoO₂, whose cobalt has no moment, it is 6.5 eV where HSE06 gives 4.2.", "Where Nb has a partly filled d or f shell, its levels are less sure, since its structures and spins come from semilocal functionals, and a hybrid too can misplace such a shell.", "This Nb has no valence electron left to give once the defect's charge is −1, so at +3 the further holes are on the host's atoms. Only the nearest neighbours are listed, so longer bonds may be left out.", "The remaining notes are on the crystal's structure and ground state.", "In a wide-gap oxide of Ti, V, Nb, Ta, Mo or W, the gap in r²SCAN is typically 0 to 15% below the measured edge of absorption, by our tests."], "caution": "Some of these results are doubtful; see the notes after them.", "values": {"host_band_gap_eV": 5.8, "stable_charges": null, "transition_levels": [{"charges": "+3/+2", "above_valence_band_eV": 1.16, "below_conduction_band_eV": 4.63}, {"charges": "+2/0", "above_valence_band_eV": null, "below_conduction_band_eV": null}, {"charges": "0/-1", "above_valence_band_eV": 1.97, "below_conduction_band_eV": 3.82}]}, "structure": {"cell": {"a": 7.517, "b": 10.39, "c": 12.809}, "sites": [["La", "4a", 0.02, 0.2229, 0.4131], ["La", "4a", 0.0676, 0.0844, 0.9154], ["La", "4a", 0.2367, 0.0476, 0.1739], ["La", "4a", 0.2387, 0.5544, 0.3657], ["W", "4a", 0.0353, 0.3778, 0.1308], ["W", "4a", 0.051, 0.7287, 0.819], ["O", "4a", 0.0011, 0.2928, 0.8162], ["O", "4a", 0.0227, 0.5576, 0.7701], ["O", "4a", 0.0256, 0.2033, 0.081], ["O", "4a", 0.0286, 0.9433, 0.0704], ["O", "4a", 0.0496, 0.5451, 0.2069], ["O", "4a", 0.0986, 0.9474, 0.4814], ["O", "4a", 0.1514, 0.2485, 0.6107], ["O", "4a", 0.1746, 0.6571, 0.9351], ["O", "4a", 0.1747, 0.3042, 0.2485], ["O", "4a", 0.1768, 0.8821, 0.8505], ["O", "4a", 0.1788, 0.8518, 0.2943], ["O", "4a", 0.2509, 0.5897, 0.5556]], "relaxed_in": "r²SCAN", "starting_structure": "a calculated one from the Materials Project"}, "ground_state": {"method": "r²SCAN", "program": "our DFT code", "energy_above_hull_meV_per_atom": 7, "magnetic_order": "none"}, "notes_on_the_results": {"notes": ["Charges from +3 to −1 were calculated, in a supercell of 144 atoms whose images lie 12.8 Å apart. There, at one mean-value k-point, away from Γ, VASP relaxed 17 defect structures with PBEsol, and then, with r²SCAN, the best at each charge that the defect held. A relaxation stops, often at its first step in the second functional, once it is predicted to gain under 4 meV more in the first or 8 meV in the second, and that gain is counted. One that runs out of steps may have up to 50 meV left. The size correction (after Kumagai and Oba) uses a static permittivity of 28 to 48 by axis. Of two sites it is on the one that is lowest at a charge of −1, by 0.06 eV in PBEsol. Its other charges were started only there, and on another site its levels may differ.", "The study in r²SCAN has these doubts. The closed shell at a charge of +1 came out unstable beside a stable open one, from whose structure it wasn't started. So a lower form or spin of it may have been missed, and its energy and levels aren't settled. The hybrid ran only on its structures, so a level beside a charge of +1 isn't settled here either.", "As the Fermi level rises through the gap, the defect's charge seems to go from +3 to +2, then 0, then −1. (+3/+2) lies 1.16 eV above the valence-band top and 4.63 eV below the conduction-band bottom. (+2/0) isn't settled, and came out 1.88 eV above the valence-band top and 3.92 eV below the conduction-band bottom. It takes more than one electron at once (negative U), and there the charge +1 lies 0.75 eV higher. (0/−1) lies 1.97 eV above the valence-band top and 3.82 eV below the conduction-band bottom.", "Counting from the valence-band top, the study from r²SCAN's energies, in HSE06's gap of 4.7 eV, has (+3/+2) at 0.36 eV; (+2/0) at 1.02 eV; (0/−1) at 1.02 eV. That puts (+3/+2) 4.38 eV, (+2/0) 3.73 eV and (0/−1) 3.73 eV below HSE06's conduction-band bottom. Not all of that study's levels are settled.", "At a charge of −1, it has 5 O at 1.86 to 2.00 Å, where W had 5 O at 1.78 to 1.91 Å. At a charge of 0, with one unpaired electron and 69% of the atoms' spin on one O, it has 5 O at 1.86 to 2.00 Å, where W had 5 O at 1.78 to 1.91 Å. At a charge of +2, with one unpaired electron and 87% of the atoms' spin on two O, it has 5 O at 1.92 to 1.99 Å, where W had 5 O at 1.78 to 1.91 Å (of which 1 O is now 2.53 Å away), and lies 0.4 Å off the site, and one O atom has moved 1.3 Å off its site, and two O have formed a bond of 1.36 Å. At a charge of +3, it has 4 O at 1.85 to 1.96 Å, where W had 5 O at 1.78 to 1.91 Å (of which 2 O are now 2.27 to 2.38 Å away), and lies 0.4 Å off the site, and one O atom has moved 1.7 Å off its site, and two O have formed a bond of 1.44 Å.", "At a charge of +2, DD-RSH-CAM leaves a force of 3.2 eV/Å, net of any in the perfect cell, on an atom, so that state might gain up to some tenths of an eV by relaxing.", "In the study in r²SCAN, the last hole at a charge of +3 is bound hardly more deeply, if at all, than one that traps itself in the perfect crystal, which gains 1.03 eV with its self-interaction avoided. So it may belong or pass to the host, and that charge may not be stable.", "The remaining notes are on the crystal's structure and ground state.", "The crystal lies 7 meV per atom above another structure of this formula, one from the Materials Project in space group P2_12_12_1 too but with its atoms arranged differently."]}, "run_times": {"this_property": ["Our DFT code, r²SCAN DFPT permittivity and Born charges with their ground state (72 atoms, 12 k-points, further k-points of its own for the field's response): 7 s on one H100 GPU.", "Our DFT code, RPA@r²SCAN dielectric matrix at one q-point with its ground state (72 atoms, 1 k-point, 4,173 empty bands, 100 eV screening cutoff): 6.9 min on 16 vCPUs (AMD EPYC).", "Our DFT code, DD-RSH-CAM single point (72 atoms, 4 k-points): 4.8 min on 32 vCPUs (AMD EPYC).", "Our DFT code, DD-RSH-CAM's screened stand-in single point with band energies (72 atoms, 4 k-points, bands at 5 k-points): 11 min on 32 vCPUs (AMD EPYC).", "Our DFT code, r²SCAN single point (72 atoms, 12 k-points): 78 s on 4 vCPUs (Intel Xeon Platinum 8259CL).", "Our DFT code, HSE06 single point with band energies (72 atoms, 4 k-points, bands at 5 k-points): 13 min on 32 vCPUs (AMD EPYC).", "Our DFT code, r²SCAN single point with band energies (72 atoms, 24 k-points, bands at 4 k-points): 2.6 min on 4 vCPUs (Intel Xeon 6975P-C).", "Our DFT code, r²SCAN DFPT Γ-point phonons, permittivity and Born charges with their ground state (72 atoms, 12 k-points, further k-points of its own for the field's response): 10 min on 16 vCPUs (AMD EPYC).", "pydefect, finite-size charge corrections, 22 runs: 2 to 4 s each on 4 vCPUs, summing to 53 s.", "Its runs, timed or not, include those on the perfect crystal, and the semilocal search for the defect's structures."]}}